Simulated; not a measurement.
{"formula": "Fe2B2O5", "space_group": "P-1", "property": "relaxed structure and ground state", "method": {"name": "r²SCAN+U (U = 2.5 eV on Fe)", "program": "dft", "in_general": "The crystal is relaxed with density functional theory in a plane-wave PAW code, using r²SCAN+U, with spin. That is r²SCAN, a meta-GGA functional, with Dudarev's U of 1.4 eV on Ti, 1 eV on V, 1 eV on Cr, 1.7 eV on Mn, 2.5 eV on Fe, 2.3 eV on Co, 2.4 eV on Ni, 2.7 eV on Mo and 3 eV on W. DFT starts from a learned potential's guess (PET-MAD or PET-OMat) where that lies near the starting structure, and from the starting structure too where the guess goes far. A few collinear magnetic orders are tried wherever a moment survives, and the relaxation keeps the starting symmetry unless such an order, or an order of the orbitals, lowers it. All this is at 0 K, for perfectly ordered crystals, without zero-point energy, spin–orbit coupling or long-range dispersion forces. Each U acts on the metal's d orbitals, made orthogonal to its neighbours' orbitals. Shinagawa et al. fitted the values to oxides' enthalpies and cathodes' voltages (2026, arXiv:2611.35542), and we refitted V's and Fe's to measured enthalpies, since theirs act on other orbitals and are too strong on these. With a U the d electrons can settle in several states. So where a magnetic ion's electrons have a choice of orbitals, or a magnet has little or no gap, the DFT code searches for the lowest state within the cell. Where its orbitals have less symmetry than the crystal, the atoms are free to follow. Bonding puts some charge into orbitals that are formally empty, most often under 0.4 of an electron for each orbital and spin, but up to about 0.75 in those that point at the anions around trivalent or tetravalent Mn or Ni. So a d shell's printed occupations add up to more than its ion's count, by about 0.3 for a divalent ion in an oxide, 1 for a trivalent one, 2 for a tetravalent one, and 2 to 4.5 where it is formally empty.", "caveats": ["The reference energies of O₂, F₂, Cl₂ and each metal with a U, and most values of U, were fitted to measured formation enthalpies, which may have included this crystal's.", "Iron's U was chosen here to suit measured enthalpies, one measured voltage and the measured band gap of Fe₂O₃."]}, "caution": "Some of these results are doubtful; see the notes after them.", "values": {"volume_Å3_per_atom": 10.13, "density_g_per_cm3": 3.88, "formation_energy_eV_per_atom": -2.164, "band_gap_eV": 2.87, "least_direct_gap_eV": 3.0, "magnetic_order": "antiferromagnetic", "net_spin_moment_μB_per_formula_unit": 0.0, "largest_atomic_spin_moment_μB": 3.43}, "structure": {"cell": {"a": 3.265, "b": 6.134, "c": 9.395, "alpha": 104.11, "beta": 90.67, "gamma": 91.83}, "sites": [["Fe", "2i", 0.2373, 0.3636, 0.101], ["Fe", "2i", 0.2652, 0.7908, 0.6373], ["B", "2i", 0.3038, 0.3204, 0.6454], ["B", "2i", 0.3349, 0.8748, 0.1692], ["O", "2i", 0.2139, 0.0866, 0.1792], ["O", "2i", 0.2355, 0.2728, 0.4994], ["O", "2i", 0.2556, 0.5255, 0.7387], ["O", "2i", 0.262, 0.6904, 0.0571], ["O", "2i", 0.4408, 0.1419, 0.7032]], "relaxed_in": "r²SCAN+U (U = 2.5 eV on Fe)", "starting_structure": "a calculated one from the Materials Project", "before_relaxation": {"space_group": "P-1", "cell": {"a": 3.212, "b": 6.18, "c": 9.302, "alpha": 104.31, "beta": 90.26, "gamma": 91.57}, "sites": [["Fe", "2i", 0.241, 0.363, 0.1009], ["Fe", "2i", 0.2489, 0.7955, 0.6412], ["B", "2i", 0.3022, 0.3229, 0.6447], ["B", "2i", 0.3427, 0.8731, 0.1682], ["O", "2i", 0.2337, 0.0867, 0.178], ["O", "2i", 0.2376, 0.2768, 0.4969], ["O", "2i", 0.2536, 0.527, 0.7396], ["O", "2i", 0.2562, 0.6892, 0.0566], ["O", "2i", 0.4327, 0.1441, 0.703]]}}, "notes_on_the_results": {"notes": ["Relaxed Fe₂B₂O₅: space group P-1, 18 atoms in the primitive cell, 10.13 Å³ per atom, 3.88 g/cm³", "Neighbours: Fe1 and Fe2 have 6 O at 2.01 to 2.38 Å. B1 and B2 have 3 O at 1.34 to 1.42 Å. O1 has 1 B at 1.35 Å and 3 Fe (1 at 2.01, 1 at 2.34 and 1 at 2.38 Å). O2 has 1 B at 1.34 Å and 2 Fe at 2.04 and 2.07 Å. O3 and O4 have 1 B at 1.36 Å and 3 Fe at 2.08 to 2.22 Å. O5 has 2 B at 1.42 Å (136° apart) and 1 Fe at 2.15 Å. The shortest Fe–Fe distance is 3.23 Å.", "Formation energy: −2.164 eV per atom, from Fe's fitted energy, α-rhombohedral B (space group R-3m) and O₂'s fitted energy.", "Magnetism: antiferromagnetic, with no net moment. Spins are parallel out to 3.28 Å, and opposed in all of the Fe2–Fe2 pairs at 4.17 Å and in all at 4.21 Å. The spins form alternating (011) layers, 4.5 Å apart. The moments within atomic spheres, whose radii are about 0.4 of each atom's shortest bond and so grow with it, are Fe1 ±3.43, Fe2 ±3.43, O1 ±0.06, O2 ±0.04, O3 ±0.06, O4 ±0.06 μB.", "This is the lowest state found from 35 collinear starts. On the structure relaxed from parallel spins, rougher runs with fewer k-points give the states these energies in meV per Fe, by the share of pairs that are opposed: this order (none of Fe1–Fe1 at 3.23 Å, all of Fe2–Fe2 at 4.17 Å and none at 4.32 Å), −4.0; none of Fe1–Fe1 at 3.23 Å, none of Fe2–Fe2 at 4.17 Å and all at 4.32 Å, −2.4; all of Fe1–Fe1 at 3.23 Å, all of Fe2–Fe2 at 4.17 Å and none at 4.32 Å, −2.2; parallel, 0. With the full k-points, and relaxed only where that promised a gain, this state lies 4.0 meV per Fe below parallel spins. Relaxing this order promised next to no gain, so its structure is the one to which the parallel start relaxed. The list leaves out further states, from −1.9 up.", "Occupations of the d shells' natural orbitals, out of 1 for each spin, with U = 2.5 eV on Fe: Fe1, majority 1.00 × 3, 0.99 × 2 and minority 0.99, 0.11, 0.07, 0.03 × 2; Fe2, majority 1.00 × 3, 0.99 × 2 and minority 0.99, 0.09, 0.08, 0.04, 0.03.", "These electrons may settle in several states, and this is the lowest that a search found in this cell.", "Band gap (r²SCAN+U): 2.87 eV, indirect. The least direct gap is 3.00 eV. That is in the zone of the magnetic cell, which is twice as large as the crystal's primitive cell and folds its bands."]}, "run_times": {"this_calculation": ["The learned potential PET-OMat, first guess at the structure, which DFT may not use (18 atoms): 10 s on 4 vCPUs (AMD EPYC).", "r²SCAN+U single point, 35 runs: from 10 s (18 atoms, 36 k-points, light settings) to 53 s (36 atoms, 18 k-points, spin-polarised, light settings) on 4 vCPUs, summing to 15 min.", "r²SCAN+U single point, 12 runs (spin-polarised): from 6 s (36 atoms, 18 k-points, light settings) to 82 s (36 atoms, 120 k-points) on 16 vCPUs, summing to 4.1 min.", "r²SCAN+U search for the lowest filling of the orbitals, 2 runs (spin-polarised, light settings): 71 s (36 atoms, 12 k-points) and 3.7 min (18 atoms, 20 k-points) on 4 vCPUs (Intel Xeon 6975P-C).", "r²SCAN+U relaxation (18 atoms, 48 k-points, spin-polarised, 8 steps): 5 s on one H100 GPU.", "r²SCAN+U single point with band energies (36 atoms, 120 k-points, bands at 85 k-points, spin-polarised): 44 s on 16 vCPUs (AMD EPYC).", "r²SCAN+U single point with band energies (36 atoms, 120 k-points, bands at 38 k-points, spin-polarised): 4 s on one H100 GPU.", "Together these used 2.6 vCPU-hours and 10 s of an H100."]}}